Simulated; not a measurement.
{"material": "amorphous Si₈₂N₁₃C₅ at 2.309 g/cm³", "family": "covalent amorphous films", "design": {"base": "Si", "second": "C", "second_percent": 5, "third": "N", "third_percent": 13, "fourth": null, "fourth_percent": 0, "packing": 94}, "nominal_atomic_percent": {"C": 5.0, "N": 13.0, "Si": 82.0}, "method": "One cell of this glass, which learned potentials quenched from the melt and DFT then relaxed. One cell's values scatter about the glass's. Springs hindered gas molecules from forming while it was hot, and where there is Si they also hinder any O from bonding to C or H. The density is an input. So fast a quench leaves far more dangling bonds than a real film has, and the composition may really crystallise or unmix. VASP then calculated the cells in r²SCAN+rVV10 at one k-point, without spin. A cell counts as relaxed if no force is over 0.15 eV/Å. A learned potential proposes how the ions follow a strain or a field, and directions in which it slides are pinned. That can leave one cell's modulus a fifth too high. The moduli are Voigt's averages, an upper bound. Neighbours are counted within 0.4 Å of the sum of their covalent radii but not across four-membered rings, and their means are over the atoms other than hydrogen. The mean bond length averages each kind of bond's median, and leaves out bonds to hydrogen. The formation energy is from the elements' crystals and molecules, whose runs had their own cutoff and k-meshes, with no correction. The electrons' responses are plain r²SCAN's. The spectrum is of independent electrons on a finer mesh, with the empty bands raised by HSE06's shift. The index is at 633 nm, from ε∞ in a finite field, with that spectrum's dispersion. A defect's absorption can pull a cell's index below √ε∞.", "check_against_measurements": {"summary": "Against measurements on deposited films, at their measured densities, this method's mean error, and its root-mean-square error in a change, were: Young's modulus 15% high and 31% (9 cases, and 4 with no value); index 31% high and 76% (10 cases, and 7 with no value); dielectric constant κ 4% low and 23% (13 cases, and 1 with no value). Over amorphous materials of all sorts, they were 1% high and 2% for 50 bond lengths, and 1% high and 13% for 53 coordination numbers. The index did no better than predicting no change. No formation energy or thermal conductivity was compared.", "properties": {"Young's modulus": {"bar": "missed, with an error in a change of 31%, against a bar of 22% and 143% for predicting no change", "least_change_taken_as_resolved": "37%"}, "dielectric constant κ": {"bar": "missed, with an error in a change of 23%, against a bar of 15% and 40% for predicting no change", "least_change_taken_as_resolved": "27%"}, "mean bond length": {"bar": "missed, with an error in a change of 2.7% among films, against a bar of 2% and 22% for predicting no change", "least_change_taken_as_resolved": "4%"}, "mean coordination number": {"bar": "missed, with an error in a change of 13% (15% among films), against a bar of 10% and 69% for predicting no change", "least_change_taken_as_resolved": "17%"}}, "failed": {"refractive index": "an error in a change of 76%, against a bar of 3.5% and 18% for predicting no change"}}, "atoms_in_the_cell": {"C": 5, "N": 12, "Si": 80}, "density_g_per_cm3": 2.309, "youngs_modulus_gpa": 122.065, "mean_coordination": 3.835, "mean_bond_length_angstrom": 2.212, "formation_energy_ev_per_atom": 0.077, "pressure_gpa": -2.181, "bulk_modulus_gpa": 72.651, "shear_modulus_gpa": 50.028, "hse06_gap_between_levels_at_gamma_ev": 0.662, "failures": ["It gave no response to a field. Its ε∞ was very uneven or far too large, as a level in the gap can make it, and is left out."], "structure_from_the_learned_potential": {"cubic_cell_side_angstrom": 12.119, "positions_angstrom": {"C": [[0.28, 2.354, 3.167], [1.5, 1.547, 0.291], [1.233, 10.469, 0.002], [7.926, 11.512, 6.021], [11.072, 0.612, 5.495]], "N": [[10.041, 0.202, 8.141], [1.259, 10.986, 2.952], [4.761, 4.359, 9.491], [11.624, 2.208, 9.318], [10.822, 2.704, 0.693], [11.096, 9.749, 1.873], [0.986, 10.749, 5.991], [0.297, 11.827, 10.06], [10.985, 12.082, 0.356], [1.453, 8.424, 2.159], [1.047, 4.272, 1.174], [8.355, 1.718, 5.937]], "Si": [[7.773, 5.374, 7.963], [0.243, 5.058, 11.997], [6.73, 10.338, 11.671], [9.328, 7.063, 8.491], [5.254, 2.083, 1.295], [3.117, 10.337, 0.405], [9.595, 4.046, 7.524], [4.129, 3.42, 4.212], [6.391, 6.312, 3.569], [4.067, 6.861, 6.793], [0.403, 0.223, 6.492], [1.49, 8.197, 3.915], [7.618, 8.688, 8.078], [10.17, 10.493, 0.613], [8.559, 0.219, 9.097], [7.977, 10.703, 1.566], [10.131, 6.453, 4.588], [6.964, 5.591, 5.75], [8.453, 1.728, 10.874], [7.249, 0.805, 7.215], [1.015, 3.097, 9.358], [6.291, 1.118, 11.533], [1.974, 3.503, 7.288], [2.008, 2.19, 3.683], [2.929, 1.379, 1.595], [4.599, 10.872, 10.819], [8.182, 10.171, 9.817], [10.153, 7.098, 10.768], [6.063, 5.558, 9.56], [3.774, 0.05, 6.349], [0.482, 0.052, 11.801], [0.502, 10.284, 4.407], [5.66, 1.604, 3.629], [2.056, 6.805, 8.021], [1.855, 5.349, 2.316], [0.504, 6.094, 4.213], [7.015, 8.545, 2.771], [9.259, 0.313, 2.852], [3.665, 4.299, 10.889], [5.605, 9.54, 4.478], [0.32, 2.689, 1.388], [5.041, 1.339, 7.82], [4.302, 3.612, 7.964], [5.141, 4.43, 0.647], [10.462, 10.292, 3.438], [4.01, 8.805, 9.878], [8.404, 4.896, 3.987], [2.502, 10.179, 6.702], [7.559, 9.669, 5.9], [10.337, 4.051, 11.772], [9.879, 1.255, 0.638], [9.094, 5.882, 0.423], [4.828, 4.744, 6.042], [11.695, 0.553, 8.712], [10.964, 1.802, 4.136], [4.604, 11.665, 4.172], [8.985, 8.603, 4.231], [3.877, 8.137, 0.04], [1.738, 5.423, 9.972], [10.261, 9.418, 10.69], [6.206, 8.08, 0.497], [1.913, 7.257, 0.991], [10.694, 5.997, 6.88], [0.494, 7.119, 11.162], [4.472, 0.934, 10.071], [5.523, 7.618, 8.505], [9.606, 0.304, 6.44], [0.68, 9.895, 1.691], [7.692, 0.673, 4.592], [2.118, 1.607, 5.922], [2.526, 2.2, 10.896], [10.14, 3.098, 9.622], [6.832, 5.867, 11.823], [0.856, 5.515, 6.496], [1.969, 9.065, 8.745], [9.289, 3.132, 5.352], [0.458, 10.072, 10.349], [2.922, 11.382, 2.546], [3.537, 8.546, 5.24], [4.324, 5.181, 2.712]]}}, "structure_relaxed_by_dft": {"cubic_cell_side_angstrom": 12.119, "positions_angstrom": {"C": [[0.273, 2.375, 3.169], [1.512, 1.551, 0.304], [1.216, 10.458, 12.118], [7.894, 11.514, 6.022], [11.065, 0.61, 5.506]], "N": [[10.036, 0.211, 8.142], [1.268, 10.969, 2.97], [4.762, 4.331, 9.499], [11.629, 2.217, 9.281], [10.847, 2.721, 0.658], [11.078, 9.78, 1.891], [0.981, 10.712, 6.001], [0.285, 11.838, 10.06], [10.986, 12.093, 0.37], [1.418, 8.409, 2.152], [1.084, 4.287, 1.156], [8.334, 1.73, 5.957]], "Si": [[7.762, 5.367, 7.968], [0.247, 5.138, 12.035], [6.713, 10.419, 11.663], [9.323, 7.055, 8.521], [5.241, 2.061, 1.297], [3.104, 10.287, 0.422], [9.61, 4.079, 7.475], [4.094, 3.473, 4.208], [6.401, 6.385, 3.567], [4.085, 6.853, 6.792], [0.405, 0.193, 6.498], [1.463, 8.161, 3.912], [7.636, 8.695, 8.112], [10.182, 10.511, 0.605], [8.577, 0.213, 9.121], [7.962, 10.736, 1.538], [10.116, 6.441, 4.576], [6.967, 5.692, 5.748], [8.472, 1.74, 10.87], [7.238, 0.795, 7.247], [1.038, 3.079, 9.336], [6.319, 1.057, 11.567], [2.003, 3.485, 7.262], [2.025, 2.226, 3.687], [2.932, 1.352, 1.634], [4.557, 10.863, 10.825], [8.189, 10.184, 9.839], [10.146, 7.103, 10.783], [6.067, 5.535, 9.558], [3.774, 0.003, 6.343], [0.488, 0.059, 11.807], [0.504, 10.258, 4.413], [5.623, 1.602, 3.647], [2.066, 6.781, 8.02], [1.886, 5.358, 2.321], [0.485, 6.044, 4.188], [7.04, 8.589, 2.73], [9.191, 0.273, 2.852], [3.669, 4.282, 10.909], [5.615, 9.494, 4.475], [0.332, 2.706, 1.384], [5.013, 1.327, 7.816], [4.323, 3.611, 7.946], [5.164, 4.407, 0.655], [10.457, 10.308, 3.462], [4.026, 8.794, 9.872], [8.367, 4.884, 4.005], [2.503, 10.141, 6.705], [7.538, 9.659, 5.929], [10.367, 4.072, 11.726], [9.901, 1.282, 0.646], [9.111, 5.862, 0.413], [4.856, 4.758, 6.042], [11.689, 0.551, 8.702], [11.003, 1.847, 4.204], [4.613, 11.623, 4.172], [8.983, 8.612, 4.252], [3.862, 8.098, 0.031], [1.724, 5.402, 9.971], [10.278, 9.421, 10.697], [6.186, 8.069, 0.481], [1.888, 7.246, 0.976], [10.706, 6.031, 6.883], [0.486, 7.186, 11.088], [4.472, 0.924, 10.088], [5.543, 7.609, 8.516], [9.584, 0.326, 6.448], [0.664, 9.898, 1.692], [7.658, 0.689, 4.594], [2.112, 1.57, 5.904], [2.534, 2.198, 10.9], [10.144, 3.12, 9.569], [6.841, 5.862, 11.807], [0.868, 5.505, 6.487], [1.971, 9.037, 8.754], [9.276, 3.132, 5.334], [0.464, 10.083, 10.343], [2.93, 11.351, 2.538], [3.523, 8.524, 5.219], [4.369, 5.218, 2.705]]}}, "run_times": ["melt and quenches on learned NEPs in LAMMPS, and an anneal on PET-MAD-S 1.6, 6 runs (97 to 104 atoms): 3,921 to 4,773 s each on 4 vCPUs (AMD EPYC).", "r²SCAN+rVV10 relaxation in VASP, 6 runs (97 to 104 atoms): 535 to 1,389 s each on 16 vCPUs (AMD EPYC, Intel Xeon).", "r²SCAN response to a field in VASP, with no result: 76 s on 16 vCPUs (Intel Xeon).", "r²SCAN+rVV10 elastic constants in VASP, 6 runs (97 to 104 atoms): 713 to 1,786 s each on 16 vCPUs (AMD EPYC, Intel Xeon).", "HSE06 levels in VASP, 4 runs (97 to 104 atoms): 104 to 162 s each on 16 vCPUs (AMD EPYC, Intel Xeon).", "r²SCAN optical spectrum in VASP, 4 runs (97 to 104 atoms): 540 to 958 s each on 16 vCPUs (AMD EPYC).", "r²SCAN response to a field in VASP, 3 runs (97 to 103 atoms): 2,160 to 3,007 s each on 16 vCPUs (AMD EPYC).", "r²SCAN+rVV10 force constants in VASP, 3 runs (97 to 103 atoms): 914 to 1,218 s each on 16 vCPUs (AMD EPYC)."]}